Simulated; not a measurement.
{"material": "amorphous SiO₂/largely crystalline HfO₂ with an oxide layer of 75% Sm and 25% Ti", "family": "dipole layers between amorphous silica and largely crystalline hafnia", "design": {"dopant": "Ti", "codopant": "Sm", "share": 75}, "added_cations_1e14_per_cm2": {"Sm": 5.44, "Ti": 1.81}, "method": "Learned potentials made this structure. NEP89 quenched the two films, and PET-MAD relaxed them, and then, with every mass set to 25 u, melted the middle of the stack at 5000 K, held it at 3200 K for 4.5 ps, cooled it to 1400 K in 9 ps and then to 100 K, and relaxed it. r²SCAN in our DFT code at 500 eV (PAW, Γ point, dipole correction) then relaxed it for up to 12 steps, towards 0.12 eV/Å. Atoms tagged 0 stayed where the potentials put them, and those tagged 2 moved as one body. The undoped stacks' and crystalline oxides' values were calculated beforehand in our DFT code, with the same PAW files. A threshold shift is the vacuum step of a blank, which is the same stack with a layer of HfO₂, less this stack's. The learned potential is poor for open 4f shells, so it melted Y in place of Sm, and only the DFT relaxation tells the two apart. There Sm is trivalent, with its 4f electrons held in the core, so their levels are left out of the gap.", "check_against_measurements": "This method missed its check: for six elements, differences between mean shifts were 0.32 V off, where 0.25 was allowed and predicting no change gives 0.44. That supports a large change's direction, and not its size. The other quantities are unchecked. No measured shift was compared for Sm. Measured with Ti alone, in other stacks: about +0.25 V for 1 nm of its oxide (Maeng et al., Applied Physics Letters 96, 082905, 2010).", "limits": "There is no silicon channel, gate metal or fixed charge, and the layer was put at the interface by hand. The potentials have no explicit long-range electrostatics. PET-MAD's energies favour large dipoles more than r²SCAN's do, so it probably exaggerates differences between layers. The slab's free faces can set its gap. The melt's height is fixed by an assumed volume for each oxide, which the added thickness mostly repeats.", "note": "This is one small glass. Its step scatters from glass to glass by 0.6 to 1.2 V, depending on the layer, so only the mean of many is a prediction. A state's shares are as our DFT code divides it among the atoms, and another division would give other shares.", "caution": "Some of these results are doubtful; see the notes after them.", "zero_of_the_shifts": "The blank only adds HfO₂ to HfO₂, which should shift nothing, yet its vacuum step lies 0.26 ± 0.05 V from that of the stack with no layer, for an unknown cause. So the zero of these shifts is unsure by about that much, and those from the blank were mostly more negative than the measured ones.", "threshold_shift_of_all_cells_V": {"mean": -0.375, "standard_error": 0.073, "cells": 128, "mean_from_the_stack_with_no_layer": -0.11}, "r2SCAN": {"vacuum_step_hafnia_less_silica_eV": -1.966, "slab_gap_eV": 3.299, "highest_filled_state_shares": {"O": 0.95, "Si": 0.03, "Hf": 0.0, "Sm": 0.01, "Ti": 0.0}, "lowest_empty_state_shares": {"O": 0.23, "Si": 0.0, "Hf": 0.11, "Sm": 0.01, "Ti": 0.65}, "threshold_shift_V": 0.343, "largest_force_left_eV_per_angstrom": 0.087, "dopants": {"Sm": {"effective_coordination_number": 5.02, "oxygen_bond_angstrom": 2.313, "share_of_its_oxygens_on_Si": 0.48, "share_of_its_oxygens_on_Hf": 0.43}, "Ti": {"effective_coordination_number": 4.78, "oxygen_bond_angstrom": 1.908, "share_of_its_oxygens_on_Si": 0.0, "share_of_its_oxygens_on_Hf": 0.91}}, "Si_O_Si_bridges": 43, "oxygens_on_one_Si": 10, "O_O_bonds": 0}, "structure_from_the_learned_potentials": {"cell_angstrom": [10.5, 10.5, 29.0], "elements": "O Si O Si O O O Si Si Si Si O O O O O O O Si O O O O O O O O Si Si O O O Si Si Si Si O O O O O Si O Si Si O O Si O O O Si Si Si O O Si O O O O O O O O O O Si Si O O Si O O O O Hf O Hf O Hf O O O O O O O Hf O O O O Hf O Hf Hf Hf Hf Hf O O O O O O O O Hf Hf O O O O O O O O Hf Hf O O Hf O Hf O O Hf O Hf O Hf O O Hf O Hf O Hf Hf O Hf O O O Sm O O O O Ti O Sm Sm Sm O O Sm Ti O O O O O Sm", "tags": "111000110111011110001100110111010010110011110001111000000001000001000001122112111111121221121221221122221211112111222112122222222112112122121122111111111111111111111", "positions_angstrom": [[10.454, 2.844, 9.873], [7.179, 4.232, 12.818], [7.056, 2.071, 10.228], [8.991, 2.382, 6.291], [5.299, 9.043, 7.19], [9.316, 6.219, 5.205], [3.03, 0.624, 13.228], [10.422, 1.301, 10.432], [4.609, 7.704, 7.773], [5.595, 5.363, 10.534], [6.988, 1.515, 11.768], [1.289, 0.359, 10.163], [9.418, 9.768, 7.552], [10.263, 1.373, 11.999], [6.964, 5.665, 9.728], [4.235, 8.836, 12.045], [4.442, 4.97, 9.476], [3.86, 3.095, 8.078], [1.38, 1.75, 6.65], [6.755, 5.609, 5.197], [5.922, 4.353, 11.757], [4.471, 7.87, 9.391], [10.026, 8.776, 5.204], [5.055, 3.831, 5.938], [8.368, 5.154, 12.233], [9.128, 0.726, 9.574], [8.08, 2.36, 7.645], [3.855, 7.77, 10.904], [0.344, 4.357, 10.255], [10.089, 7.084, 11.727], [10.437, 7.407, 7.402], [7.738, 0.145, 12.12], [5.292, 5.45, 5.871], [2.692, 6.386, 6.222], [2.624, 0.907, 9.389], [8.342, 5.941, 8.83], [4.609, 6.389, 11.445], [9.703, 5.348, 9.556], [0.071, 2.704, 6.563], [8.96, 0.892, 5.586], [3.372, 1.703, 10.6], [3.835, 1.584, 12.156], [1.917, 4.481, 9.656], [0.666, 8.151, 11.163], [9.948, 10.167, 6.054], [8.339, 5.241, 7.39], [8.464, 3.611, 5.372], [7.768, 1.358, 8.932], [0.862, 9.223, 12.342], [0.693, 4.632, 11.794], [5.417, 1.143, 12.188], [4.161, 2.634, 6.556], [5.199, 0.071, 7.705], [8.218, 5.172, 5.771], [0.951, 0.298, 6.052], [2.693, 2.35, 5.884], [10.4, 7.28, 5.772], [2.547, 5.174, 7.315], [3.906, 0.121, 8.683], [0.001, 8.572, 9.729], [8.208, 7.57, 8.671], [5.4, 6.366, 7.238], [3.919, 6.022, 5.188], [6.625, 0.3, 8.412], [1.715, 1.569, 8.213], [7.535, 2.658, 12.778], [4.995, 1.237, 6.579], [9.597, 8.398, 8.402], [3.162, 4.442, 8.643], [3.12, 7.67, 7.116], [1.366, 6.71, 5.37], [8.883, 6.635, 12.702], [6.907, 4.653, 14.356], [1.705, 9.731, 23.808], [1.706, 6.233, 23.812], [5.344, 6.228, 20.1], [4.1, 4.62, 19.713], [1.704, 2.73, 23.809], [8.131, 9.071, 16.469], [10.446, 6.208, 20.086], [4.429, 1.021, 19.584], [1.154, 6.596, 16.777], [2.887, 10.034, 19.901], [2.931, 4.74, 18.084], [8.028, 2.964, 19.827], [4.11, 4.483, 21.799], [5.32, 9.401, 15.128], [9.36, 4.489, 21.798], [2.856, 7.982, 23.384], [5.451, 9.73, 20.228], [0.082, 9.88, 20.199], [9.364, 7.981, 21.799], [9.927, 4.381, 15.663], [2.853, 0.981, 23.381], [6.631, 0.984, 21.995], [9.691, 8.102, 19.608], [0.27, 9.731, 22.279], [5.521, 6.233, 22.283], [3.214, 8.023, 19.854], [6.461, 8.145, 19.377], [9.357, 0.988, 21.796], [1.385, 4.483, 21.994], [9.396, 9.735, 23.747], [9.394, 2.735, 23.749], [1.447, 7.923, 18.845], [9.398, 6.233, 23.754], [8.037, 4.559, 17.56], [0.593, 9.163, 15.048], [1.153, 8.957, 16.912], [8.854, 4.753, 19.389], [6.635, 4.484, 21.993], [4.479, 8.054, 18.357], [8.031, 6.777, 19.375], [2.13, 6.772, 13.741], [4.106, 0.982, 21.799], [6.957, 6.232, 23.812], [4.147, 9.734, 23.756], [2.64, 6.047, 20.117], [0.819, 5.807, 14.99], [8.102, 0.983, 23.38], [0.132, 4.386, 18.379], [4.147, 6.23, 23.752], [8.107, 7.982, 23.383], [1.39, 7.982, 21.993], [2.853, 4.48, 23.383], [6.954, 2.735, 23.81], [6.637, 7.981, 21.995], [5.517, 2.734, 22.282], [6.956, 9.731, 23.809], [8.673, 1.112, 19.74], [8.106, 9.927, 14.737], [5.518, 9.732, 22.284], [4.53, 0.549, 17.626], [8.786, 0.988, 17.776], [0.268, 2.733, 22.28], [1.15, 0.426, 17.551], [8.104, 4.483, 23.382], [1.382, 0.982, 21.992], [1.402, 0.841, 19.454], [0.27, 6.234, 22.283], [5.239, 2.846, 20.109], [8.165, 5.354, 15.736], [4.112, 7.988, 21.802], [4.144, 2.732, 23.751], [9.514, 6.422, 14.213], [2.574, 8.924, 13.819], [7.731, 7.22, 16.097], [7.643, 7.639, 12.748], [8.049, 9.43, 19.785], [10.475, 2.154, 19.921], [1.432, 5.737, 18.521], [3.524, 3.028, 12.826], [6.416, 9.3, 13.213], [2.659, 5.038, 12.44], [9.888, 0.066, 13.592], [3.006, 8.967, 16.166], [9.711, 8.6, 17.618], [10.053, 2.521, 16.913], [4.716, 9.418, 16.816], [1.983, 4.288, 14.521], [2.829, 2.222, 19.468], [0.325, 1.63, 15.054], [2.211, 7.49, 10.876], [6.534, 9.142, 17.615], [2.293, 2.218, 14.623]]}, "structure_after_r2SCAN": {"cell_angstrom": [10.5, 10.5, 29.0], "elements": "O Si O Si O O O Si Si Si Si O O O O O O O Si O O O O O O O O Si Si O O O Si Si Si Si O O O O O Si O Si Si O O Si O O O Si Si Si O O Si O O O O O O O O O O Si Si O O Si O O O O Hf O Hf O Hf O O O O O O O Hf O O O O Hf O Hf Hf Hf Hf Hf O O O O O O O O Hf Hf O O O O O O O O Hf Hf O O Hf O Hf O O Hf O Hf O Hf O O Hf O Hf O Hf Hf O Hf O O O Sm O O O O Ti O Sm Sm Sm O O Sm Ti O O O O O Sm", "tags": "111000110111011110001100110111010010110011110001111000000001000001000001122112111111121221121221221122221211112111222112122222222112112122121122111111111111111111111", "positions_angstrom": [[10.468, 2.842, 9.727], [7.067, 4.244, 12.736], [7.034, 2.115, 10.192], [8.991, 2.382, 6.291], [5.299, 9.043, 7.19], [9.316, 6.219, 5.205], [2.913, 0.65, 13.159], [10.425, 1.33, 10.364], [4.609, 7.704, 7.773], [5.579, 5.402, 10.489], [6.915, 1.541, 11.717], [1.287, 0.366, 10.147], [9.418, 9.768, 7.552], [10.248, 1.505, 11.917], [6.953, 5.672, 9.695], [4.12, 8.887, 11.951], [4.418, 5.032, 9.443], [3.86, 3.095, 8.078], [1.38, 1.75, 6.65], [6.755, 5.609, 5.197], [5.833, 4.318, 11.656], [4.45, 7.886, 9.371], [10.026, 8.776, 5.204], [5.055, 3.831, 5.938], [8.266, 5.15, 12.149], [9.114, 0.73, 9.555], [8.08, 2.36, 7.645], [3.807, 7.774, 10.857], [0.319, 4.332, 10.21], [10.061, 7.022, 11.634], [10.437, 7.407, 7.402], [7.674, 0.166, 12.007], [5.292, 5.45, 5.871], [2.692, 6.386, 6.222], [2.625, 0.918, 9.387], [8.342, 5.941, 8.83], [4.643, 6.451, 11.418], [9.699, 5.345, 9.531], [0.071, 2.704, 6.563], [8.96, 0.892, 5.586], [3.328, 1.773, 10.594], [3.776, 1.614, 12.158], [1.932, 4.496, 9.691], [0.632, 8.116, 11.119], [9.948, 10.167, 6.054], [8.339, 5.241, 7.39], [8.464, 3.611, 5.372], [7.759, 1.366, 8.92], [0.763, 9.224, 12.252], [0.584, 4.546, 11.769], [5.353, 1.13, 12.135], [4.161, 2.634, 6.556], [5.199, 0.071, 7.705], [8.218, 5.172, 5.771], [0.951, 0.298, 6.052], [2.693, 2.35, 5.884], [10.4, 7.28, 5.772], [2.547, 5.174, 7.315], [3.906, 0.121, 8.683], [0.014, 8.586, 9.697], [8.208, 7.57, 8.671], [5.4, 6.366, 7.238], [3.919, 6.022, 5.188], [6.625, 0.3, 8.412], [1.715, 1.569, 8.213], [7.428, 2.668, 12.776], [4.995, 1.237, 6.579], [9.597, 8.398, 8.402], [3.162, 4.442, 8.643], [3.12, 7.67, 7.116], [1.366, 6.71, 5.37], [8.78, 6.657, 12.543], [6.668, 4.763, 14.215], [1.129, 9.719, 23.6], [1.13, 6.221, 23.604], [4.802, 6.2, 19.911], [3.569, 4.587, 19.502], [1.127, 2.718, 23.6], [7.709, 9.339, 16.425], [9.906, 6.185, 19.902], [3.904, 1.01, 19.366], [0.724, 6.576, 16.611], [2.383, 10.004, 19.686], [2.425, 4.707, 17.87], [7.508, 2.924, 19.474], [3.534, 4.471, 21.59], [4.77, 9.402, 14.94], [8.784, 4.477, 21.589], [2.28, 7.97, 23.176], [4.932, 9.75, 20.022], [-0.46, 9.863, 20.004], [8.787, 7.969, 21.591], [9.566, 4.426, 15.477], [2.276, 0.969, 23.173], [6.055, 0.972, 21.787], [9.17, 8.073, 19.416], [-0.306, 9.719, 22.071], [4.945, 6.221, 22.075], [2.693, 7.992, 19.649], [5.936, 8.122, 19.199], [8.78, 0.976, 21.588], [0.809, 4.471, 21.786], [8.82, 9.723, 23.539], [8.818, 2.724, 23.54], [0.926, 7.87, 18.7], [8.822, 6.221, 23.546], [7.597, 4.732, 17.323], [0.262, 9.123, 14.896], [0.675, 8.893, 16.747], [8.33, 4.756, 19.158], [6.059, 4.472, 21.784], [3.998, 8.019, 18.196], [7.502, 6.773, 19.198], [1.949, 6.72, 13.687], [3.53, 0.97, 21.59], [6.381, 6.22, 23.603], [3.571, 9.722, 23.548], [2.114, 6.0, 19.92], [0.575, 5.722, 14.823], [7.526, 0.971, 23.172], [-0.369, 4.378, 18.213], [3.571, 6.218, 23.544], [7.53, 7.97, 23.174], [0.814, 7.97, 21.784], [2.276, 4.468, 23.174], [6.378, 2.723, 23.601], [6.061, 7.969, 21.786], [4.941, 2.722, 22.074], [6.38, 9.72, 23.601], [8.145, 1.065, 19.507], [7.738, 10.173, 14.691], [4.942, 9.72, 22.075], [4.035, 0.614, 17.393], [8.226, 0.797, 17.524], [-0.309, 2.721, 22.071], [0.637, 0.36, 17.393], [7.528, 4.471, 23.174], [0.805, 0.97, 21.784], [0.887, 0.799, 19.269], [-0.307, 6.222, 22.074], [4.705, 2.825, 19.911], [7.878, 5.592, 15.542], [3.536, 7.976, 21.593], [3.568, 2.72, 23.543], [9.314, 6.507, 14.088], [2.468, 8.91, 13.794], [7.381, 7.474, 15.8], [7.578, 7.697, 12.477], [7.53, 9.412, 19.573], [9.921, 2.097, 19.64], [0.931, 5.717, 18.34], [3.567, 3.023, 12.92], [6.232, 9.303, 13.103], [2.619, 5.003, 12.355], [9.676, 0.106, 13.448], [2.577, 8.908, 16.165], [9.253, 8.569, 17.458], [9.603, 2.497, 16.7], [4.27, 9.429, 16.663], [1.8, 4.227, 14.486], [2.296, 2.199, 19.244], [0.17, 1.644, 14.965], [2.177, 7.439, 10.85], [6.021, 9.131, 17.444], [2.274, 2.164, 14.768]]}, "notes_on_the_results": {"known_limit": "Where our DFT code holds a lanthanide's 4f shell in the core, it uses pslibrary's PAW files with an added f projector. That projector was set by agreement with VASP, so a repeat in VASP isn't wholly independent. "}, "run_times": ["melt and quench of 2 cells with the learned potential PET-MAD, 64 runs (165 atoms): 2,816 to 5,030 s each on 4 vCPUs (AMD EPYC, Intel Xeon).", "r²SCAN relaxation in our DFT code, 128 runs (165 atoms): 167 to 1,316 s each on 16 vCPUs (AMD EPYC, Intel Xeon).", "HSE06 single point in our DFT code, 4 runs (165 atoms): 504 to 948 s each on 16 vCPUs (AMD EPYC, Intel Xeon)."]}